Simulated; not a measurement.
{"formula": "GaAs", "space_group": "P4_2/mnm", "property": "effective masses", "method": {"name": "r²SCAN+rVV10 without spin–orbit coupling or phonons, as the bare bands' conductivity masses, averaged over each edge's carriers at 300 K", "program": "The DFT code and BoltzTraP2 26.3.1", "known_error": "In our tests against HSE06 with spin–orbit coupling, r²SCAN's mean masses were 8% off for the electrons of 12 semiconductors and 13% off for the holes of nine, which were mostly too light."}, "notes": ["A carrier's mass is the harmonic mean over directions.", "The distance to the next band is the least at one k-point, among the states within 0.1 eV of the edge.", "Spin–orbit coupling splits a degenerate valence top, and can make the holes' density-of-states mass lighter."], "caution": "The crystal's structure or ground state is in some doubt; see the notes after the results.", "structure": {"cell": {"a": 6.891, "c": 3.998}, "sites": [["Ga", "4f", 0.1755, 0.1755, 0], ["As", "4g", 0.1832, 0.8168, 0]], "relaxed_in": "r²SCAN+rVV10", "starting_structure": "a calculated one from the Alexandria database"}, "values": {"electron_mass_mₑ": 0.23, "electron_masses_by_direction_mₑ": {"in the ab plane": 0.2, "along c": 0.36}, "electron_density_of_states_mass_mₑ": 0.38, "effective_density_of_conduction_states_at_300_K_per_cm3": 5.8e+18, "conduction_bottom_at": "A", "distance_to_the_next_conduction_band_eV": 0.0, "hole_mass_mₑ": 0.5, "hole_masses_by_direction_mₑ": {"in the ab plane": 0.41, "along c": 0.86}, "hole_density_of_states_mass_mₑ": 1.1, "effective_density_of_valence_states_at_300_K_per_cm3": 3e+19, "valence_top_at": "Γ", "distance_to_the_next_valence_band_eV": 0.0}, "measured": ["Measured on GaAs (zinc blende, F-43m): electron mass 0.067 m_e (0 K).", "Measured on GaAs (zincblende, F-43m): electron mass 0.066 m_e (300 K).", "Measured on GaAs (phase not stated): electron mass 0.067 m_e (zone centre).", "Measured on GaAs (cubic, F-43m): electron mass 0.067 m_e (300 K).", "Measured on GaAs (zincblende, F-43m): electron mass 0.0665 m_e.", "Measured on GaAs (phase not stated): electron mass 0.07 m_e (2.5e+18 carriers per cm³, 4.2 K, Shubnikov-de Haas effect).", "Measured on GaAs (phase not stated): electron mass 0.0665 m_e (band edge, low temperature).", "Measured on GaAs (zinc blende, F-43m): hole mass 0.5 m_e.", "Measured on GaAs (phase not stated): hole mass 0.082 m_e (smallest effective mass).", "Measured on GaAs (zincblende, F-43m): hole mass 0.48 m_e (298 K).", "Measured on GaAs (F-43m): hole mass 0.45 m_e (valence band mass).", "Measured on GaAs (F-43m): hole mass 0.45 m_e (300 K)."], "ground_state": {"method": "r²SCAN+rVV10", "program": "dft", "energy_above_hull_meV_per_atom": 94, "magnetic_order": "none"}, "notes_on_the_results": {"notes": ["Two bands meet at the conduction bottom, to within 5 meV.", "Two bands meet at the valence top, to within 5 meV.", "The remaining notes are on the crystal's structure and ground state.", "The crystal lies 94 meV per atom above another structure of this formula, a measured one (COD 9008845) in space group F-43m.", "At its size, the gap in r²SCAN+rVV10 is typically 20 to 40% too narrow, by our tests, and can be under half the real one."]}, "run_times": {"this_property": ["r²SCAN+rVV10 single point with band energies, 2 runs (8 atoms, 128 k-points): 7 s (bands at 1 k-point) and 14 s (bands at 40 k-points) on 4 vCPUs (AMD EPYC).", "r²SCAN+rVV10 single point with band energies, 5 runs (8 atoms, 128 k-points): from 7 s (bands at 125 k-points) to 11 s (bands at 320 k-points) on 16 vCPUs (AMD EPYC), summing to 50 s.", "BoltzTraP2, band interpolation and Boltzmann transport (8 atoms, 6 bands, 564 irreducible k-points): 16 s on 4 vCPUs (AMD EPYC).", "Together these used 16 vCPU-minutes."]}}